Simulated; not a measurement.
{"formula": "SrAg2SnSe2S2", "space_group": "C2", "property": "quasiparticle band gap", "method": {"name": "G₀W₀ from r²SCAN with the DFT code's correction for the incomplete basis, without phonons or spin–orbit coupling, but for the values that name the coupling", "program": "The DFT code, with the basis correction from", "known_error": "In our tests on 29 compounds of Ag, G₀W₀ from r²SCAN with the basis correction and the self-energy's diagonal alone missed 16 measured band gaps by 0.2 eV on average (by 7% in the median) and by 0.4 at worst, and was too wide in 4 and too narrow in 12. It lay from 0.27 eV below to 0.70 eV above the 13 measured optical gaps, which excitons can lower, and differed from them by 9% in the median. Spin–orbit coupling was included in those tests."}, "notes": ["For the gap with spin–orbit coupling, each band edge is moved as the coupling moves it in r²SCAN.", "Coordinates of k are in the reciprocal axes of the conventional cell."], "structure": {"cell": {"a": 10.641, "b": 7.027, "c": 7.218, "beta": 132.26}, "sites": [["Ag", "4c", 0.1878, 0, 0.6705], ["Sr", "2a", 0, -0.0101, 0], ["Sn", "2b", 0, 0.5036, 0.5], ["Se", "4c", 0.1782, 0.2902, 0.8809], ["S", "4c", 0.1791, 0.6978, 0.485]], "relaxed_in": "r²SCAN+rVV10", "starting_structure": "a calculated one from the Open Quantum Materials Database"}, "values": {"band_gap_eV": 1.12, "gap_type": "indirect", "valence_top_at": "zone-boundary point k = (1, 0, 0)", "conduction_bottom_at": "Γ", "least_direct_gap_eV": 1.79, "least_direct_gap_at": "zone-boundary point k = (1, 0, 0)", "numerical_error_eV": 0.25, "quasiparticle_weight_at_valence_top": 0.77, "quasiparticle_weight_at_conduction_bottom": 0.79, "gap_between_the_same_states_in_r²SCAN_eV": 0.37, "gap_between_the_same_states_with_bare_exchange_eV": 6.2, "band_gap_with_spin_orbit_eV": 1.12, "least_direct_gap_with_spin_orbit_eV": 1.79}, "ground_state": {"method": "r²SCAN+rVV10", "program": "dft", "energy_above_hull_meV_per_atom": 25, "band_gap_eV": 0.33, "band_gap_with_spin_orbit_eV": 0.33, "magnetic_order": "none"}, "notes_on_the_results": {"notes": ["G₀W₀ starts from r²SCAN without rVV10, whose gap on this structure is 0.37 eV.", "On 64 k-points, with the screening and the empty bands cut off at 100 eV, G₀W₀'s gap is an unconverged 0.82 eV between the final edge states. Extrapolating the mesh, from 32 and 64 points, changes that by −0.01 eV. The DFT code's own correction for the incomplete basis, taken from two further runs on that finer mesh, one without it and one with it and with the program's own choice of bands and screening cutoff, changes it by +0.30 eV. The numerical error is about ±0.25 eV, mostly from the basis. The basis's share of that error isn't measured for this crystal, but is taken as 40% of the correction, and at least 0.25 eV.", "The compact d levels of Ag converge very slowly with the basis in GW, so where they form a band edge, the gap rests on the DFT code's correction for that basis, and may be off by a few tenths of an eV.", "Spin–orbit coupling changes r²SCAN's gap by under 0.02 eV.", "As is usual, this G₀W₀ takes only the self-energy's diagonal, and linearises the quasiparticle equation. The weights Z are from the runs without the basis correction.", "The DFT code gives the quasiparticle levels and their correction for the basis, and our own scripts extrapolate them in k-points and interpolate them onto a denser mesh of k-points."]}, "run_times": {"this_property": ["G₀W₀@r²SCAN quasiparticle energies with their ground state, 2 runs (8 atoms, 507 bands, 100 eV screening cutoff): 36 s (4×4×4 k-mesh) and 37 s (32 k-points) on 16 vCPUs (Intel Xeon).", "r²SCAN+rVV10 single point with band energies (8 atoms, 108 k-points, bands at 18 k-points): 29 s on 4 vCPUs (Intel Xeon).", "G₀W₀@r²SCAN quasiparticle energies without the basis correction, with their ground state (8 atoms, 4×4×4 k-mesh, 507 bands, 100 eV screening cutoff): 4.6 min on 4 vCPUs (Intel Xeon).", "G₀W₀@r²SCAN quasiparticle energies with the basis correction, with their ground state (8 atoms, 4×4×4 k-mesh, 313 bands, 100 eV screening cutoff): 4.2 min on 4 vCPUs (Intel Xeon).", "r²SCAN single point, 2 runs (8 atoms): 14 s (60 k-points) and 22 s (192 k-points) on 4 vCPUs (AMD EPYC).", "r²SCAN single point with band energies (8 atoms, 108 k-points, bands at 164 k-points): 20 s on 16 vCPUs (AMD EPYC).", "r²SCAN single point with band energies (8 atoms, 108 k-points, bands at 10 k-points): 20 s on 4 vCPUs (AMD EPYC).", "r²SCAN+SOC single point with band energies (8 atoms, 72 k-points, with a search for the band edges over many further k-points): 20 s on 16 vCPUs (Intel Xeon).", "Together these used 71 vCPU-minutes."]}}